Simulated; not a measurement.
{"title": "On GaN(0001), with three F for every four top Ga atoms, SiCl₂(CH₃)₂ hands one Cl to one Ga atom, and leaves with one of the surface's halogen atoms", "sort": "barrier of a ligand exchange", "process": "A model of a step in thermal atomic layer etching. Materials and reagents are varied systematically, so this pair needn't be a known or workable etch.", "equation": "F* + SiCl₂(CH₃)₂ → Cl* + SiFCl(CH₃)₂", "notation": "A star marks what is bound to the surface. Each gas is the one written molecule, though some would condense or form dimers, as those of Al and Ga do strongly.", "surface": "GaN(0001), with three F for every four top Ga atoms. The reacting atom is one of the top Ga atoms, chosen for its bonds to F. It starts with 3 N and 3 F as neighbours, of which no F is terminal. Only paths that hand the ligand to that atom were searched.", "series": [{"series": "On fluorides and fluorinated surfaces, SiCl₂(CH₃)₂ hands one Cl to a metal atom, and leaves with one of the surface's halogen atoms", "what_changes": "the surface", "here": "GaN(0001), with three F for every four top Ga atoms"}, {"series": "On GaN(0001), with three F for every four top Ga atoms, a reagent hands one Cl to one Ga atom, and leaves with one of the surface's halogen atoms", "what_changes": "the reagent", "here": "SiCl₂(CH₃)₂"}, {"series": "On GaN(0001), with three F for every four top Ga atoms, a compound of Si hands one Cl to one Ga atom, and leaves with one of the surface's halogen atoms", "what_changes": "the ligands that stay", "here": "SiCl₂(CH₃)₂"}], "method": {"slab": "The slab was cut from the bulk crystal, with 4 bilayers, and H on three in four of the back's N atoms, which fills its bands. The lowest 2 bilayers and those H are held. A search with a learned potential then led to a lower form of its top, which DFT confirmed and relaxed. For this record DFT relaxed all but the 76 held atoms of the slab's 152 (Ga₆₄N₆₄H₁₂F₁₂), in a periodic cell of 12.71 by 12.71 Å at 120° (1.40 nm²) that is 27.5 Å high.", "dft": "Plane-wave PAW DFT, with a cutoff of 570 eV (around which the plane waves fade out), the Γ point alone, Gaussian smearing of 0.02 eV and a dipole correction. Each gas is one molecule in a box, at the same cutoff. Structures were converged on r²SCAN+rVV10's own forces, to 0.03 eV/Å unless a doubt says otherwise, by our optimiser, in which a learned potential only chooses the next point. Each energy is then a single point with a search for lower electronic states, magnetic ones included. The values in HSE06-D3(BJ), rev-vdW-DF2, RPBE and ωB97M-V are such single points on r²SCAN+rVV10's structures, and not those methods' own minima or saddles. RPBE has no dispersion term, so can put a state that dispersion binds, as it does a large adsorbed molecule, far too high.", "search": "Paths were searched with the potential PET-MAD (PET-MAD-S 1.6, learned from r²SCAN without spin), with D3(BJ) added. From 32 choices of reacting atoms it relaxed 214 poses with the bonds half made, tried to climb from 39 of them to saddles, and drove the bonds from 20 other starts, and found 19 paths, repeats included. The choices were of these sorts: Si goes to a bridging F of the same Ga atom; Si goes to a bridging F that isn't bonded to that Ga atom; Si goes to a terminal F that isn't bonded to that Ga atom. 7 of the lowest paths were then tried in DFT. The record gives one that runs downhill from the gas if there is one, and otherwise the lowest, preferring those without side reactions. Each saddle has a negative curvature in DFT, and was followed down on both sides. A lower path, or another reaction altogether, may exist. Any barrier between the gas and the path's start wasn't searched for in DFT. Where a path's products lie above its saddle, it was ranked mostly by their energy in the potential. The potential also searched for deeper bound states, from about 30 starts in which the ligand had already passed. In r²SCAN+rVV10, none had a rise to the products over 0.1 eV above the path's largest.", "zero_point_terms": "They are harmonic, from the vibrations of 15 atoms at and around the reacting bonds, with all the others held. None is given for a value whose free molecule isn't wholly among those atoms.", "warnings": "The optimiser's points go through the program's interface for dynamics, which can warn of a trajectory's energy whenever the search jumps to an unrelated structure. A real change of electronic state at a given structure shows against its single point, and is then listed as a doubt."}, "known_errors": ["This sort missed our check against the temperatures at which chlorosilanes begin to exchange Cl for F on fluoride powders, which tests only an order. Over 14 cases, the path's highest point over the free reagent in r²SCAN+rVV10 put 16 of 22 like pairs (73%) in the measured order, where the mark was 75% and chance gives 50%. No other reagent or sort of surface was tested. Si(CH₃)₄, which doesn't react, lay above SiCl₄ on 5 of the 5 fluorides that have both values, where the mark was 5 of 6. No single step's measured barrier was found.", "A search with twice the effort and another seed led DFT to a highest saddle or a product over 0.1 eV lower in 8 of 28 repeated cases (by up to 1.19 eV), and to another sort of outcome in 3. On bare oxides alone, it found a lower one in 4 of 7. A finer k-mesh changed 14 cases' energies by 0.003 eV on average (0.4% of their mean size), and by at most 0.01.", "Molecules and crystals passed our check of the changes between like cases, against measured or tabulated enthalpies, which include the vibrations that these energies lack. r²SCAN+rVV10's mean errors, with their shares of the enthalpies' mean size, were 0.17 eV (5%) for 19 sublimations of halides, 0.10 eV (9%) for 13 gaseous dimers and adducts, 0.31 eV (33%) for 9 gas reactions that each exchange two to four F for Cl (half of it from InF₃ alone) and 0.33 eV (35%) for 4 reactions that form gaseous acetylacetonates. In the first two groups its values mostly lie above the enthalpies. On r²SCAN+rVV10's structures the four shares were 4, 8, 50 and 52% in HSE06-D3(BJ); 11, 10, 39 and 46% in rev-vdW-DF2; 43, 42, 41 and 53% in RPBE; 4, 5, 35 and 24% in ωB97M-V.", "Energies are electronic ones, extrapolated to no smearing, with no zero-point, thermal or entropy terms and no spin–orbit coupling. They hold for this slab and coverage, and the slab's size wasn't varied for this case."], "doubts": ["The slab is undoped, so the field of the crystal's spontaneous polarisation isn't screened by carriers.", "Some of these results are doubtful; see the notes after them."], "reacting_bonds": {"site_and_mechanism": "Si goes to a bridging F that isn't bonded to that Ga atom", "bonds_to_form": ["Cl155–Ga127", "Si153–F145"], "bonds_to_break": ["Si153–Cl155"]}, "outcome": "One saddle was found on the path. The step's largest rise is from the path's end to the products apart.", "values": [{"quantity": "barrier", "definition": "The energy of the saddle less that of the adsorbed complex. The path itself starts 0.25 eV above the latter, and no barrier between those two was calculated.", "eV": {"r²SCAN+rVV10": 0.44, "HSE06-D3(BJ)": 0.66, "rev-vdW-DF2": 0.33, "RPBE": 0.37, "ωB97M-V": 0.34}, "agreement": "The slab's 4 methods with dispersion span 0.33 eV, or 75% of r²SCAN+rVV10's value.", "zero_point_term_to_add_eV": {"r²SCAN+rVV10": -0.04}}, {"quantity": "saddle's energy from the gas", "definition": "The energy of the saddle less that of the reactants apart. It's negative where the saddle lies below the gas's level.", "eV": {"r²SCAN+rVV10": -0.98, "HSE06-D3(BJ)": -1.1, "rev-vdW-DF2": -0.79, "RPBE": 0.23, "ωB97M-V": -1.03}, "agreement": "The slab's 4 methods with dispersion agree on the sign, and span 0.31 eV, or 32% of r²SCAN+rVV10's value. RPBE, without dispersion, has the opposite sign to r²SCAN+rVV10."}, {"quantity": "reverse barrier", "definition": "The energy of the saddle less that of the path's end.", "eV": {"r²SCAN+rVV10": 1.17, "HSE06-D3(BJ)": 1.11, "rev-vdW-DF2": 1.04, "RPBE": 0.92, "ωB97M-V": 1.17}, "agreement": "The slab's 4 methods with dispersion span 0.13 eV, or 11% of r²SCAN+rVV10's value.", "zero_point_term_to_add_eV": {"r²SCAN+rVV10": -0.02}}, {"quantity": "largest rise", "definition": "Each method's own largest rise from one state to a later one, between the reactants and the products, among the states that it calculated. In r²SCAN+rVV10 it's from the path's end to the products apart.", "eV": {"r²SCAN+rVV10": 1.33, "HSE06-D3(BJ)": 1.43, "rev-vdW-DF2": 1.08, "RPBE": 0.37, "ωB97M-V": 1.38}, "agreement": "The slab's 4 methods with dispersion span 0.35 eV, or 26% of r²SCAN+rVV10's value."}, {"quantity": "adsorption energy", "definition": "The energy of the adsorbed complex less that of the reactants apart. It's negative where the gas binds, before it reacts. Only places near the reacting sites were searched.", "eV": {"r²SCAN+rVV10": -1.42, "HSE06-D3(BJ)": -1.77, "rev-vdW-DF2": -1.12, "RPBE": -0.14, "ωB97M-V": -1.36}, "agreement": "The slab's 4 methods with dispersion agree on the sign, and span 0.65 eV, or 46% of r²SCAN+rVV10's value. RPBE, without dispersion, has the same sign as r²SCAN+rVV10."}, {"quantity": "reaction energy", "definition": "The energy of the products apart less that of the reactants apart. It's negative where the step releases energy. The surface after was relaxed from this path's end, and may not be in its lowest form.", "eV": {"r²SCAN+rVV10": -0.81, "HSE06-D3(BJ)": -0.79, "rev-vdW-DF2": -0.75, "RPBE": -0.46, "ωB97M-V": -0.82}, "agreement": "The slab's 4 methods with dispersion agree on the sign, and span 0.07 eV, or 9% of r²SCAN+rVV10's value. RPBE, without dispersion, has the same sign as r²SCAN+rVV10."}, {"quantity": "reaction energy before anything leaves", "definition": "The energy of the path's end less that of the reactants apart.", "eV": {"r²SCAN+rVV10": -2.15, "HSE06-D3(BJ)": -2.21, "rev-vdW-DF2": -1.83, "RPBE": -0.69, "ωB97M-V": -2.19}, "agreement": "The slab's 4 methods with dispersion agree on the sign, and span 0.38 eV, or 18% of r²SCAN+rVV10's value. RPBE, without dispersion, has the same sign as r²SCAN+rVV10."}, {"quantity": "desorption energy of what leaves", "definition": "The energy of the products apart less that of the path's end. It includes the surface's relaxation afterwards, and no barrier to it was searched for.", "eV": {"r²SCAN+rVV10": 1.33, "HSE06-D3(BJ)": 1.43, "rev-vdW-DF2": 1.08, "RPBE": 0.22, "ωB97M-V": 1.38}, "agreement": "The slab's 4 methods with dispersion agree on the sign, and span 0.35 eV, or 26% of r²SCAN+rVV10's value. RPBE, without dispersion, has the same sign as r²SCAN+rVV10."}, {"quantity": "reaction energy once the surface has settled", "definition": "The same equation's energy, with the surface after in the lowest form that a separate search found for the ligand on that atom. It was relaxed by DFT, at a cutoff of 570 eV throughout, and no path to it was calculated. This record's doubts don't cover that form. In that form, a ligand is mainly bonded to a neighbouring Ga atom.", "eV": {"r²SCAN+rVV10": -0.92, "rev-vdW-DF2": -0.89, "RPBE": -0.72, "HSE06-D3(BJ)": -1.02, "ωB97M-V": -0.92}, "agreement": "The slab's 4 methods with dispersion agree on the sign, and span 0.13 eV, or 14% of r²SCAN+rVV10's value. RPBE, without dispersion, has the same sign as r²SCAN+rVV10."}], "rate_constants": {"about": "log₁₀ of rates in s⁻¹ over one saddle at one site, by harmonic transition-state theory. Each takes its method's energies, and r²SCAN+rVV10's quantum vibrations of the atoms that the zero-point terms cover, with those under 50 cm⁻¹ raised to that. The spread is that of the methods with dispersion. It isn't the whole error, since tunnelling, other paths, anharmonic motion and the other atoms' entropy are left out. None is given where a barrier is too low for the theory, or from a molecule that the method binds by under 3kT. They haven't been checked against measurements, and aren't rates of growth or etching.", "tables": [{"of": "From the adsorbed complex over the saddle. The molecule can desorb instead, so this doesn't rank gases by how readily they react. The products lie above this saddle, so the whole step can be far slower.", "rates": [{"celsius": 150, "log10_per_second": {"r²SCAN+rVV10": 7.7, "HSE06-D3(BJ)": 5.0, "rev-vdW-DF2": 9.0, "RPBE": 8.5, "ωB97M-V": 8.9}, "spread_in_decades": 4.0}, {"celsius": 250, "log10_per_second": {"r²SCAN+rVV10": 8.7, "HSE06-D3(BJ)": 6.5, "rev-vdW-DF2": 9.7, "RPBE": 9.3, "ωB97M-V": 9.6}, "spread_in_decades": 3.2}, {"celsius": 350, "log10_per_second": {"r²SCAN+rVV10": 9.3, "HSE06-D3(BJ)": 7.5, "rev-vdW-DF2": 10.2, "RPBE": null, "ωB97M-V": 10.1}, "spread_in_decades": 2.7}]}, {"of": "Backwards from the path's end over the saddle. The molecule can desorb instead, so this doesn't rank gases by how readily they react.", "rates": [{"celsius": 150, "log10_per_second": {"r²SCAN+rVV10": -1.3, "HSE06-D3(BJ)": -0.7, "rev-vdW-DF2": 0.2, "RPBE": 1.6, "ωB97M-V": -1.4}, "spread_in_decades": 1.6}, {"celsius": 250, "log10_per_second": {"r²SCAN+rVV10": 1.3, "HSE06-D3(BJ)": 1.8, "rev-vdW-DF2": 2.5, "RPBE": 3.7, "ωB97M-V": 1.3}, "spread_in_decades": 1.2}, {"celsius": 350, "log10_per_second": {"r²SCAN+rVV10": 3.1, "HSE06-D3(BJ)": 3.6, "rev-vdW-DF2": 4.1, "RPBE": 5.1, "ωB97M-V": 3.1}, "spread_in_decades": 1.0}]}]}, "states": {"about": "All of these are r²SCAN+rVV10's, unless a key names another method. An atom's number is its place in the cell, and a bonded neighbour is any atom within about 1.3 times the sum of the covalent radii, which at a saddle can be a mere contact. Energies count from the surface before the step, with any arriving gas far away. An imaginary wavenumber is from DFT's curvature along a direction that the optimiser's model gave, so its size is a lower limit. A slab's gap and edges are those of the whole thin slab at its k-points, surface states and underside included, so they aren't the material's own. Where a molecule has no bound empty level, its LUMO is a state of its box. The dipole is the whole cell's, and is positive where its positive end is on top.", "in_order": [{"state": "the surface before the step", "is": "a minimum", "bonded_neighbours_Å": {"Ga127": "N107 1.98, N111 1.98, N100 1.99, F144 2.08, F147 2.12, F151 2.23", "F145": "Ga121 1.98, Ga119 2.12"}, "bader_charges_e": {"Ga127": 1.9, "F145": -0.76}, "gap_eV": {"r²SCAN+rVV10": 2.46, "HSE06-D3(BJ)": 3.31}, "band_edges_from_the_vacuum_eV": {"r²SCAN+rVV10": {"highest_filled": -8.17, "lowest_empty": -5.71}, "HSE06-D3(BJ)": {"highest_filled": -8.77, "lowest_empty": -5.46}}, "dipole_e_Å": -3.0}, {"state": "the arriving gas", "is": "a molecule of SiC₂H₆Cl₂", "lengths_Å": {"Si153–Cl155": 2.06}, "bonded_neighbours_Å": {"Si153": "C156 1.85, C160 1.85, Cl154 2.06, Cl155 2.06", "Cl155": "Si153 2.06"}, "bader_charges_e": {"Si153": 2.97, "Cl155": -0.79}, "homo_lumo_gap_eV": {"r²SCAN+rVV10": 7.34, "HSE06-D3(BJ)": 7.61}}, {"state": "the adsorbed complex", "is": "a minimum off the path, the lowest that was found with the gas whole, which may lie at another site", "energy_eV": -1.42, "lengths_Å": {"Si153–Cl155": 2.13, "Cl154–Ga127": 2.4, "Cl155–Ga115": 2.4}, "bonded_neighbours_Å": {"Ga115": "N111 1.92, N99 1.93, N101 1.93, Cl155 2.40", "Ga127": "N100 1.91, N107 1.91, N111 1.91, Cl154 2.40", "Si153": "C160 1.83, C156 1.83, Cl155 2.13, Cl154 2.14", "Cl154": "Si153 2.14, Ga127 2.40", "Cl155": "Si153 2.13, Ga115 2.40"}, "bader_charges_e": {"Ga115": 1.67, "Ga127": 1.67, "Si153": 2.91, "Cl154": -0.68, "Cl155": -0.67, "sum over the atoms from the gas": 0.31}, "gap_eV": {"r²SCAN+rVV10": 2.54, "HSE06-D3(BJ)": 3.37}, "dipole_e_Å": -2.6, "other_bonds_since_the_reactants": "Ga113–F143, Ga115–Cl155, Ga119–F143, Ga122–F152, Ga125–F149, Ga127–Cl154 and Ga128–F151 formed, and Ga113–F141, Ga115–F151, Ga117–F148, Ga119–F145, Ga122–F146, Ga122–F150, Ga125–F143, Ga127–F144 and 3 more parted"}, {"state": "the path's start", "is": "a minimum", "energy_eV": -1.17, "lengths_Å": {"Cl155–Ga127": 2.36, "Si153–F145": 2.85, "Si153–Cl155": 2.24}, "other_bonds_since_the_reactants": "Ga113–F150, Ga116–F142, Ga118–F149, Ga119–F152, Ga126–F144, Ga126–F148 and Ga128–F142 formed, and Ga118–F142, Ga119–F145, Ga127–F144, Ga127–F147, Ga127–F151 and Ga128–F152 parted"}, {"state": "the saddle", "is": "a saddle", "energy_eV": -0.98, "lengths_Å": {"Cl155–Ga127": 2.25, "Si153–F145": 2.04, "Si153–Cl155": 2.54}, "angles_deg": {"Si153–Cl155–Ga127": 124, "Cl155–Si153–F145": 76}, "imaginary_wavenumber_per_cm": 86, "bonded_neighbours_Å": {"Ga127": "N107 1.93, N111 1.94, N100 1.94, Cl155 2.25", "F145": "Ga121 1.86, Si153 2.04", "Si153": "C160 1.83, C156 1.84, F145 2.04, Cl154 2.08, Cl155 2.54", "Cl155": "Ga127 2.25, Si153 2.54"}, "bader_charges_e": {"Ga127": 1.67, "F145": -0.82, "Si153": 2.89, "Cl155": -0.61}, "gap_eV": {"r²SCAN+rVV10": 2.5, "HSE06-D3(BJ)": 3.34}, "dipole_e_Å": -2.71, "other_bonds_since_the_reactants": "Ga113–F150, Ga118–F149, Ga119–F152, Ga126–F144, Ga126–F148 and Ga128–F142 formed, and Ga117–F148, Ga118–F142, Ga119–F145, Ga127–F144, Ga127–F147, Ga127–F151 and Ga128–F152 parted"}, {"state": "the path's end", "is": "a minimum", "energy_eV": -2.15, "lengths_Å": {"Cl155–Ga127": 2.36, "Si153–F145": 1.7, "Si153–Cl155": 4.95}, "bonded_neighbours_Å": {"Ga127": "N107 1.91, N100 1.92, N111 1.96, Cl155 2.36", "F145": "Si153 1.70, Ga121 1.99", "Si153": "F145 1.70, C160 1.82, C156 1.83, Cl154 2.05", "Cl155": "Ga127 2.36, Ga123 2.62"}, "bader_charges_e": {"Ga127": 1.66, "F145": -0.88, "Si153": 3.03, "Cl155": -0.6}, "gap_eV": {"r²SCAN+rVV10": 2.51, "HSE06-D3(BJ)": 3.35}, "dipole_e_Å": -2.32, "other_bonds_since_the_reactants": "Ga113–F150, Ga116–F142, Ga118–F147, Ga119–F152, Ga123–Cl155, Ga126–F148 and Ga128–F142 formed, and Ga117–F148, Ga118–F142, Ga119–F145, Ga127–F144, Ga127–F147, Ga127–F151 and Ga128–F152 parted"}, {"state": "the surface after the step", "is": "a minimum", "lengths_Å": {"Cl155–Ga127": 2.37}, "bonded_neighbours_Å": {"Ga127": "N107 1.92, N100 1.92, N111 1.98, Cl155 2.37", "Cl155": "Ga127 2.37, Ga123 2.70"}, "bader_charges_e": {"Ga127": 1.66, "Cl155": -0.6}, "gap_eV": {"r²SCAN+rVV10": 2.46, "HSE06-D3(BJ)": 3.31}, "band_edges_from_the_vacuum_eV": {"r²SCAN+rVV10": {"highest_filled": -7.89, "lowest_empty": -5.43}, "HSE06-D3(BJ)": {"highest_filled": -8.49, "lowest_empty": -5.18}}, "dipole_e_Å": -2.78, "other_bonds_since_the_reactants": "Ga113–F150, Ga116–F142, Ga118–F147, Ga118–F149, Ga119–F152, Ga121–F143, Ga123–Cl155, Ga126–F144 and 2 more formed, and Ga117–F148, Ga118–F142, Ga127–F144, Ga127–F147, Ga127–F151 and Ga128–F152 parted"}, {"state": "the leaving gas", "is": "a molecule of SiC₂H₆ClF", "lengths_Å": {"Si153–F145": 1.6}, "bonded_neighbours_Å": {"F145": "Si153 1.60", "Si153": "F145 1.60, C156 1.84, C160 1.84, Cl154 2.06"}, "bader_charges_e": {"F145": -0.87, "Si153": 3.08}, "homo_lumo_gap_eV": {"r²SCAN+rVV10": 7.41, "HSE06-D3(BJ)": 7.7}}]}, "structures": {"about": "Positions in Å of the reacting groups and the atoms that hold them, with the vacuum along +z. The minima and saddles are r²SCAN+rVV10's. The slab is periodic in its plane, so two bonded atoms may be printed a cell apart.", "the path's start": "N100 4.78 10.16 14.88; N107 3.22 7.36 14.78; N111 1.57 10.08 14.75; Ga121 1.57 11.93 15.36; Ga123 4.81 6.43 15.47; Ga127 3.17 9.20 15.34; F145 1.99 11.76 17.08; Si153 2.76 10.26 19.38; Cl154 3.29 8.91 20.83; Cl155 3.07 8.84 17.67; C156 4.08 11.53 19.24; H157 3.81 12.32 18.54; H158 4.22 11.97 20.23; H159 5.03 11.08 18.94; C160 0.99 10.69 19.55; H161 0.36 9.97 19.03; H162 0.74 10.67 20.61; H163 0.79 11.68 19.14", "the saddle": "N100 4.78 10.16 14.85; N107 3.22 7.36 14.79; N111 1.58 10.08 14.74; Ga121 1.56 11.91 15.32; Ga123 4.80 6.43 15.48; Ga127 3.18 9.20 15.39; F145 1.95 11.72 17.13; Si153 2.10 11.04 19.05; Cl154 2.32 9.60 20.53; Cl155 3.13 9.19 17.63; C156 3.52 12.20 19.29; H157 3.36 13.13 18.76; H158 3.60 12.39 20.36; H159 4.46 11.76 18.96; C160 0.34 11.52 19.21; H161 -0.31 10.78 18.75; H162 0.10 11.57 20.27; H163 0.15 12.49 18.73", "the path's end": "N100 4.81 10.21 14.80; N107 3.22 7.34 14.70; N111 1.64 10.05 14.82; Ga121 1.56 11.92 15.23; Ga123 4.86 6.48 15.46; Ga127 3.30 9.14 15.33; F145 1.78 11.92 17.21; Si153 1.80 12.21 18.88; Cl154 3.22 10.84 19.44; Cl155 4.43 8.34 17.25; C156 2.45 13.90 19.14; H157 1.74 14.65 18.78; H158 2.61 14.05 20.21; H159 3.41 14.03 18.64; C160 0.14 11.74 19.49; H161 -0.11 10.74 19.15; H162 0.12 11.77 20.58; H163 -0.61 12.43 19.10"}, "notes_on_the_results": {"doubts": ["By the adsorbed complex, Ga122–F152 formed too. The equation doesn't show that, and the energies include it.", "By the path's start, Ga113–F150, Ga118–F149, Ga126–F148 and Ga128–F142 formed, and Ga118–F142 parted too. The equation doesn't show that, and the energies include it.", "By the surface after the step, Ga119–F152 and Ga126–F144 formed, and Ga128–F152 parted too. The equation doesn't show that, and the energies include it.", "At the path's start F142 has already moved 2.3 Å, and bonded to a new metal atom. That move's saddle wasn't sought, and may be the higher one."]}, "run_times": ["search for a molecule's low forms with the learned potential OrbMol-v2, 2 runs (11 atoms): 19 s each on 8 vCPUs (AMD EPYC).", "search for the step's paths with the learned potential PET-MAD and D3(BJ) (163 atoms): 8,349 s on 16 vCPUs (AMD EPYC).", "r²SCAN+rVV10 relaxation, with the learned potential PET-MAD choosing the steps, 14 runs (152 to 163 atoms): 59 to 390 s each on 16 vCPUs (AMD EPYC, AMD EPYC 9755, Intel Xeon, Intel Xeon 6975P-C, Intel Xeon Platinum 8259CL).", "r²SCAN+rVV10 single point, with a search for lower electronic states, 17 runs (152 to 163 atoms): 87 to 300 s each on 16 vCPUs (AMD EPYC, AMD EPYC 9755, AMD EPYC 9R45, Intel Xeon, Intel Xeon 6975P-C).", "r²SCAN+rVV10 relaxation of a molecule in the DFT code, with the learned potential PET-MAD choosing the steps, 3 runs (11 atoms): 19 to 31 s each on 8 vCPUs (AMD EPYC, AMD EPYC 9755).", "r²SCAN+rVV10 single point of a molecule in the DFT code, with a search for lower electronic states, 5 runs (11 atoms): 28 to 69 s each on 8 vCPUs (AMD EPYC, AMD EPYC 9755).", "r²SCAN+rVV10 search for saddles and their ends in the DFT code, with the learned potential PET-MAD choosing the steps (163 atoms): 1,947 s on 16 vCPUs (AMD EPYC).", "rev-vdW-DF2 single point of a molecule in the DFT code, with a search for lower electronic states, 4 runs (11 atoms): 21 to 32 s each on 8 vCPUs (AMD EPYC).", "RPBE single point of a molecule in the DFT code, with a search for lower electronic states, 4 runs (11 atoms): 11 to 16 s each on 8 vCPUs (AMD EPYC).", "HSE06-D3(BJ) single point of a molecule in the DFT code, with a search for lower electronic states, 4 runs (11 atoms): 25 to 34 s each on 8 vCPUs (AMD EPYC).", "ωB97M-V single point of a molecule in the DFT code, with a search for lower electronic states, 2 runs (11 atoms): 68 to 112 s each on 8 vCPUs (AMD EPYC).", "rev-vdW-DF2 single point, with a search for lower electronic states, 3 runs (152 atoms): 62 to 170 s each on 16 vCPUs (AMD EPYC 9R45, Intel Xeon).", "RPBE single point, with a search for lower electronic states, 3 runs (152 atoms): 48 to 164 s each on 16 vCPUs (AMD EPYC, Intel Xeon).", "HSE06-D3(BJ) single point, with a search for lower electronic states (152 atoms): 17 s on one H100.", "ωB97M-V single point, with a search for lower electronic states (152 atoms): 40 s on one H100.", "rev-vdW-DF2 single points on 4 structures in the DFT code, with a search for lower electronic states (163 atoms): 283 s on 16 vCPUs (AMD EPYC).", "RPBE single points on 4 structures in the DFT code, with a search for lower electronic states (163 atoms): 315 s on 16 vCPUs (Intel Xeon).", "HSE06-D3(BJ) single points on 4 structures in the DFT code, with a search for lower electronic states (163 atoms): 81 s on one H100.", "ωB97M-V single points on 4 structures in the DFT code, with a search for lower electronic states (163 atoms): 205 s on one H100.", "r²SCAN+rVV10 force constants by finite differences in the DFT code, 5 runs (152 to 163 atoms): 980 to 1,852 s each on 16 vCPUs (AMD EPYC, Intel Xeon, Intel Xeon 6975P-C).", "r²SCAN+rVV10 force constants by finite differences in the DFT code, 2 runs (11 atoms): 143 to 150 s each on 8 vCPUs (AMD EPYC).", "search for bound states with the learned potential PET-MAD and D3(BJ) (163 atoms): 698 s on 16 vCPUs (AMD EPYC).", "HSE06-D3(BJ) single point, with a search for lower electronic states, 2 runs (152 atoms): 371 to 1,282 s each on 16 vCPUs (AMD EPYC, Intel Xeon).", "ωB97M-V single point, with a search for lower electronic states, 2 runs (152 atoms): 1,435 to 4,003 s each on 16 vCPUs (Intel Xeon).", "search for low forms with the learned potential PET-MAD and D3(BJ) (152 atoms): 1,244 s on 16 vCPUs (Intel Xeon).", "r²SCAN+rVV10 relaxation of a molecule in the DFT code, with the learned potential OrbMol-v2 choosing the steps, 2 runs (11 atoms): 19 to 20 s each on 16 vCPUs (AMD EPYC).", "a run of the DFT code that needed more memory, 2 runs (11 atoms): 52 to 53 s each on 8 vCPUs (AMD EPYC).", "ωB97M-V single point of a molecule in the DFT code, with a search for lower electronic states, 2 runs (11 atoms): 19 to 21 s each on one H200."]}